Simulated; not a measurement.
{"formula": "CdInPuBr6", "space_group": "P-31c", "property": "orbital make-up of the electronic states", "method": {"name": "r²SCAN+U (U = 1 eV on Pu), with Löwdin's projections of the states", "program": "dft", "known_error": "We haven't tested it with a U on an f shell, and without a U another choice of orbitals often changes a share by 10 to 60% of itself, and typically moves a centre by 0.1 eV, or by 0.3 for an early metal's d and 0.7 for a metal's p."}, "notes": ["The DFT code projects the states on free atoms' orbitals, made orthogonal by Löwdin's method, and our own script averages over energy, so counts and shares are approximate.", "A shell's centre is the mean energy of the middle 80% of its filled states, over all its element's atoms, and its marks are the means around their 10% and 90% points. Its count includes its share of the bonds, so a formally empty shell has one too.", "In our tests against measurement (in arXiv:1505.05245 and arXiv:2007.11150), r²SCAN put the d states of Zn and Cd 1.6 to 3.2 eV too high.", "Energies are from the valence-band top, and states are counted down to −12 eV, or −17 for Cd 4d, In 5s, In 5p, Pu 6d and Br 4p. A shell may have gaps between its marks, so its centre is a mean and needn't be a level. Weight in a distant band can pull a mark far out, and the centre too.", "The U lowers the filled states of the shell that it acts on and raises the empty ones, so these figures depend on its size.", "In reality the 5f states of Pu are much changed by spin–orbit coupling and by correlation, which are left out, so their figures are only a rough guide.", "The shares of the highest filled and the lowest empty state are means over any states that are degenerate with them. Those within 0.3 eV can differ, since a flatter band nearby can outweigh that state.", "The rest of the states lies in shells that aren't named, such as most elements' outer s, or in no orbital, as between the atoms. Most metals' empty p shells aren't projected on, so their neighbours' counts and shares take in part of that weight.", "The d shell of Pu is wide enough to take in part of the neighbours' states, so its weight in the filled states can be too high.", "These states are calculated without spin–orbit coupling, which would split Br 4p and In 5p.", "The remaining notes are on the crystal's structure and ground state.", "r²SCAN+U can choose the wrong magnetic order, or give one to a crystal that really has none."], "caution": "The crystal's structure or ground state is in some doubt; see the notes after the results.", "structure": {"cell": {"a": 7.331, "c": 14.175}, "sites": [["Cd", "2c", "1/3", "2/3", 0.25], ["In", "2b", 0, 0, 0], ["Pu", "2d", "2/3", "1/3", 0.25], ["Br", "12i", 0.0106, 0.3701, 0.1355]], "relaxed_in": "r²SCAN+U (U = 1 eV on Pu)", "starting_structure": "a calculated one from the Alexandria database"}, "values": {"filled_shells": {"Cd 4d": {"electrons_per_atom": 10.0, "centre_eV": -8.04, "lower_mark_eV": -8.1, "upper_mark_eV": -8.0}, "In 5s": {"electrons_per_atom": 1.9, "centre_eV": -2.19, "lower_mark_eV": -4.3, "upper_mark_eV": -0.2}, "In 5p": {"electrons_per_atom": 0.7, "centre_eV": null, "lower_mark_eV": null, "upper_mark_eV": -1.7}, "Pu 6d": {"electrons_per_atom": 1.8, "centre_eV": null, "lower_mark_eV": null, "upper_mark_eV": -1.8}, "Pu 5f": {"electrons_per_atom": 5.2, "centre_eV": -0.85, "lower_mark_eV": -2.1, "upper_mark_eV": -0.3}, "Br 4p": {"electrons_per_atom": 5.4, "centre_eV": -2.28, "lower_mark_eV": -3.6, "upper_mark_eV": -1.3}}, "shares_within_0.3_eV_of_the_valence_band_top_percent": {"Pu 5f": 46, "Br 4p": 29, "In 5s": 21, "Pu 6d": 1, "the rest": 2}, "shares_within_0.3_eV_of_the_conduction_band_bottom_percent": {"Pu 5f": 92, "Br 4p": 6, "the rest": 1}, "shares_of_the_highest_filled_state_percent": {"Br 4p": 46, "In 5s": 32, "Pu 5f": 18, "Pu 6d": 2, "Cd 4d": 1, "the rest": 1}, "shares_of_the_lowest_empty_state_percent": {"Pu 5f": 93, "Br 4p": 4, "the rest": 2}, "other_spins_edge_below_the_valence_band_top_eV": 0.08, "other_spins_edge_above_the_conduction_band_bottom_eV": 1.13, "top_and_bottom_have_opposite_spins": false}, "ground_state": {"method": "r²SCAN+U", "program": "dft", "energy_above_hull_meV_per_atom": 21, "magnetic_order": "ferromagnetic", "kind_of_order_is_decided_in_this_method": false}, "notes_on_the_results": {"notes": ["Part of In 5p lies far down, among the s bands, which pull its lower mark down to −14.5 eV, and can pull its centre too, which comes out at −4.48 eV, so neither is given as a value.", "Part of Pu 6d lies far down, among the s bands, which pull its lower mark down to −14.6 eV, and can pull its centre too, which comes out at −4.99 eV, so neither is given as a value.", "The remaining notes are on the crystal's structure and ground state.", "The ground state's moments on plutonium are the spins alone, without the orbital moments that spin–orbit coupling brings. The real moments on plutonium, and their order, may be quite different, or they may vanish.", "The magnetic order is undecided, since the lowest states are too close to rank with confidence. The spins lie 7.3 Å or more apart and hardly couple, so they would be paramagnetic at all but the lowest temperatures.", "The gap depends on the order: in r²SCAN+U and on the same k-points, another state, with opposed spins and no net moment, has a gap that is 0.07 eV wider.", "An order of the f orbitals strains the crystal by up to 0.3% and shifts atoms by up to 0.02 Å, which is averaged out in the structure that is given.", "The electrons with a U may settle in several states, and this is the lowest that a search found in this cell."]}, "run_times": {"this_property": ["r²SCAN+U single point with density of states (18 atoms, 48 k-points, 324-point k-mesh for the density of states, spin-polarised): 3.6 min on 16 vCPUs (Intel Xeon)."]}}